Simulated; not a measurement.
{"material": "Al0.67Sc0.33N with Ge on 6.25% of the cation sites and compensating vacancies on 2.08% of the cation sites, stress-free", "series": ["Wurtzites with 3 Ge on cation sites and 1 cation vacancy, in a cell of 48 formula units, stress-free: the host changes", "Al0.67Sc0.33N with 3 X on cation sites and 1 cation vacancy, in a cell of 48 formula units, stress-free: the element X changes", "Al0.67Sc0.33N with 3n Ge on cation sites and n cation vacancies, in a cell of 48 formula units, stress-free: the number n changes"], "method": "Plane-wave PAW DFT in our DFT code, with static nuclei, in a neutral periodic cell of 48 formula units, Al28Sc16Ge3N48. Structures were searched with the learned potential PET-MAD, which also proposed the steps, and relaxed on r²SCAN+rVV10's forces at the k-point (¼, ¼, ¼). Values in r²SCAN, PBEsol and LDA are each relaxed again in that functional, on its own lattice, and HSE06's are single points on the r²SCAN+rVV10 structures. Energies, gaps and charges are taken on four k-points that include Γ, after a search for lower electronic states, which also tries spin in the main method, and in the others if the gap is narrow. A gap is between the last filled and the first empty level there, a defect's included. The smooth cutoff is centred at 570 eV, or 510 eV in HSE06. The cell's size and c/a are free, and it keeps its hexagonal or cubic shape. The cations are in one fixed quasi-random arrangement. Coordinations are Hoppe's effective ones, with their weighted bond lengths. PET-MAD tried each compensating vacancy or guest anion on each site in turn, separately in each stress-free phase. The layered structure is the wurtzite's own cell, relaxed with each column's mean buckling held at zero, so it needn't be a minimum. Rock salt and zinc blende have a quasi-random arrangement of their own. Two cells' levels are lined up by the mean electrostatic potential at their N atoms. There is no vibrational, surface or interface energy.", "known_errors": ["The checks against measurements give mean differences, for r²SCAN+rVV10 unless another method is named. Our marks were set beforehand. A value's is in brackets, and changes between compositions or stresses have to be within 50% of their size, with 80% going the right way.", "The lattice constant a, against AlScN and GaScN films: 0.8% off on 13 values (mark 1%); the changes are 31% off; 9 of 9 go the right way. This met our marks.", "The ratio c/a, against AlScN, AlBN, GaScN and ZnMgO films: 0.9% off on 20 values (mark 1.5%); the changes are 33% off; 12 of 12 go the right way. This met our marks.", "The HSE06 gap, against AlScN, AlBN, AlYN and ZnMgO films: 12% off on 13 values (mark 10%); the changes are 39% off; 7 of 8 go the right way. This missed our marks.", "The dopant's share past which rock salt is lower than wurtzite, against where it first appears in films: 33% off on 4 values (mark 25%). This missed our marks. It's 49% against 35 to 40% in AlScN, 37% against 58% in ZnMgO, and 19% against 30% in AlCrN.", "Other dopants weren't checked, nor the effects of vacancies or strain.", "VASP's r²SCAN+rVV10 differs by 1% on 7 energies (of 339 meV per formula unit on average).", "In undoped crystals, on 33 energies (of 350 meV per formula unit on average), the differences from the RPA are 3% for r²SCAN+rVV10, 5% for r²SCAN, 9% for PBEsol, 6% for LDA and 4% for HSE06.", "A doped cell's stress-free phases are searched twice, the second time harder. So a lower form may remain.", "Another quasi-random arrangement of the dopants changed 36 energies between phases by 5% on average, and 27 meV per formula unit at most."], "energy_over_the_wurtzite_phase_meV_per_formula_unit": {"layered hexagonal (held flat)": {"r²SCAN+rVV10": 100.1, "r²SCAN": 110.5, "PBEsol": 65.1, "LDA": 56.6, "HSE06": 100.2, "methods_agree_on_the_sign": "yes"}, "rock salt": {"r²SCAN+rVV10": 119.0, "r²SCAN": 165.0, "PBEsol": 47.8, "LDA": 24.6, "HSE06": 133.7, "methods_agree_on_the_sign": "yes"}, "zinc blende": {"r²SCAN+rVV10": 101.8, "r²SCAN": 99.8, "PBEsol": 97.1, "LDA": 101.8, "HSE06": 104.7, "methods_agree_on_the_sign": "yes"}}, "lowest_of_these": {"r²SCAN+rVV10": "wurtzite", "r²SCAN": "wurtzite", "PBEsol": "wurtzite", "LDA": "wurtzite", "HSE06": "wurtzite"}, "changes": {"from": "AlN with Sc on 33.3% of the cation sites, stress-free", "the layered hexagonal (held flat) phase's energy over the wurtzite phase's, in meV per formula unit": {"r²SCAN+rVV10": 24.5, "r²SCAN": 24.2, "PBEsol": 24.4, "LDA": 25.6, "HSE06": 26.1, "methods_agree_on_the_sign": "yes"}, "the rock salt phase's energy over the wurtzite phase's, in meV per formula unit": {"r²SCAN+rVV10": 17.1, "r²SCAN": 17.6, "PBEsol": 21.4, "LDA": 21.3, "HSE06": 24.7, "methods_agree_on_the_sign": "yes"}, "the zinc blende phase's energy over the wurtzite phase's, in meV per formula unit": {"r²SCAN+rVV10": -1.8, "r²SCAN": -2.3, "PBEsol": -1.8, "LDA": -1.4, "HSE06": -2.2, "methods_agree_on_the_sign": "too close to tell"}, "the wurtzite phase's gap, in eV": {"r²SCAN+rVV10": -0.75, "r²SCAN": -0.79, "PBEsol": -0.69, "LDA": -0.61, "HSE06": -0.79, "methods_agree_on_the_sign": "yes"}, "the wurtzite phase's last filled and first empty levels, in eV": {"HSE06": [0.83, 0.05]}}, "phases": {"wurtzite": {"search": "PET-MAD relaxed 91 starts, of which 91 kept this phase, and r²SCAN+rVV10 refined 8.", "r²SCAN+rVV10": {"a_A": 3.268, "c_A": 5.001, "c_over_a": 1.53, "mean_u": 0.3978, "least_and_most_buckling_of_a_column_A": [0.04, 0.64], "volume_per_cation_site_A3": 23.13, "by_element": {"Al": {"coordination": 4.0, "bond_A": 1.905, "bader_charge_e": 2.49}, "Sc": {"coordination": 4.0, "bond_A": 2.079, "bader_charge_e": 1.89}, "Ge": {"coordination": 3.9, "bond_A": 1.875, "bader_charge_e": 2.05}, "N": {"coordination": 3.7, "bond_A": 1.941, "bader_charge_e": -2.21}}}, "r²SCAN": {"a_A": 3.271, "c_A": 5.019}, "PBEsol": {"a_A": 3.274, "c_A": 4.985}, "LDA": {"a_A": 3.25, "c_A": 4.93}, "gap_eV": {"r²SCAN+rVV10": 2.95, "r²SCAN": 2.96, "PBEsol": 2.5, "LDA": 2.53, "HSE06": 3.79}, "lowest_sites_found": [{"what": "cation vacancy", "bonded_sites": ["N", "N", "N", "N"], "nearest_dopant_A": 3.3}]}, "layered hexagonal (held flat)": {"r²SCAN+rVV10": {"a_A": 3.436, "c_A": 4.296, "c_over_a": 1.25, "mean_u": 0.5, "least_and_most_buckling_of_a_column_A": [0.0, 0.0], "volume_per_cation_site_A3": 21.97, "by_element": {"Al": {"coordination": 4.5, "bond_A": 1.973, "bader_charge_e": 2.51}, "Sc": {"coordination": 4.8, "bond_A": 2.106, "bader_charge_e": 1.88}, "Ge": {"coordination": 4.1, "bond_A": 1.921, "bader_charge_e": 2.06}, "N": {"coordination": 4.4, "bond_A": 2.006, "bader_charge_e": -2.22}}}, "r²SCAN": {"a_A": 3.441, "c_A": 4.304}, "PBEsol": {"a_A": 3.442, "c_A": 4.285}, "LDA": {"a_A": 3.415, "c_A": 4.243}, "gap_eV": {"r²SCAN+rVV10": 2.32, "r²SCAN": 2.34, "PBEsol": 1.9, "LDA": 1.85, "HSE06": 3.17}, "last_filled_and_first_empty_levels'_shifts_from_the_wurtzite_phase_eV": {"HSE06": [0.53, -0.09]}}, "rock salt": {"search": "PET-MAD relaxed 91 starts, of which 91 kept this phase, and r²SCAN+rVV10 refined 15.", "r²SCAN+rVV10": {"a_A": 4.221, "volume_per_cation_site_A3": 18.79, "by_element": {"Al": {"coordination": 5.8, "bond_A": 2.064, "bader_charge_e": 2.52}, "Sc": {"coordination": 5.9, "bond_A": 2.165, "bader_charge_e": 1.9}, "Ge": {"coordination": 5.8, "bond_A": 2.049, "bader_charge_e": 2.08}, "N": {"coordination": 5.6, "bond_A": 2.092, "bader_charge_e": -2.23}}}, "r²SCAN": {"a_A": 4.227}, "PBEsol": {"a_A": 4.22}, "LDA": {"a_A": 4.184}, "gap_eV": {"r²SCAN+rVV10": 1.75, "r²SCAN": 1.77, "PBEsol": 1.28, "LDA": 1.21, "HSE06": 2.56}, "last_filled_and_first_empty_levels'_shifts_from_the_wurtzite_phase_eV": {"HSE06": [0.31, -0.92]}, "lowest_sites_found": [{"what": "cation vacancy", "bonded_sites": ["N", "N", "N", "N", "N", "N"], "nearest_dopant_A": 3.0}]}, "zinc blende": {"search": "PET-MAD relaxed 91 starts, of which 91 kept this phase, and r²SCAN+rVV10 refined 10.", "r²SCAN+rVV10": {"a_A": 4.542, "volume_per_cation_site_A3": 23.42, "by_element": {"Al": {"coordination": 4.0, "bond_A": 1.908, "bader_charge_e": 2.48}, "Sc": {"coordination": 3.9, "bond_A": 2.072, "bader_charge_e": 1.87}, "Ge": {"coordination": 3.9, "bond_A": 1.875, "bader_charge_e": 2.01}, "N": {"coordination": 3.7, "bond_A": 1.944, "bader_charge_e": -2.2}}}, "r²SCAN": {"a_A": 4.549}, "PBEsol": {"a_A": 4.544}, "LDA": {"a_A": 4.507}, "gap_eV": {"r²SCAN+rVV10": 2.27, "r²SCAN": 2.31, "PBEsol": 1.87, "LDA": 1.88, "HSE06": 2.95}, "last_filled_and_first_empty_levels'_shifts_from_the_wurtzite_phase_eV": {"HSE06": [0.22, -0.62]}, "lowest_sites_found": [{"what": "cation vacancy", "bonded_sites": ["N", "N", "N", "N"], "nearest_dopant_A": 3.2}]}}, "r²SCAN+rVV10_structure_of_the_wurtzite_phase": {"cell_A": [[9.804, 0.0, 0.0], [0.0, 11.321, 0.0], [0.0, 0.0, 10.002]], "fractional_positions": {"Al": "0.9976 0.0086 0.0019; 0.1608 0.2393 0.0000; 0.9998 0.1606 0.2527; 0.9946 0.0068 0.5051; 0.1538 0.2545 0.4999; 0.9964 0.1686 0.7536; 0.1641 0.4091 0.7616; 0.1583 0.9260 0.2589; 0.9943 0.4925 0.5066; 0.9939 0.6713 0.7455; 0.1598 0.9200 0.7511; 0.3335 0.1663 0.2615; 0.5074 0.4053 0.2668; 0.5102 0.2463 0.5017; 0.5035 0.7531 0.9995; 0.5121 0.9183 0.2609; 0.5101 0.7498 0.5072; 0.5073 0.9112 0.7466; 0.8324 0.2443 0.0010; 0.6701 0.1619 0.2588; 0.6755 0.9989 0.5055; 0.8330 0.2485 0.5024; 0.6698 0.1649 0.7507; 0.8378 0.9230 0.2609; 0.6782 0.5001 0.5064; 0.8282 0.7528 0.5085; 0.6723 0.6687 0.7501; 0.8388 0.9226 0.7482", "Sc": "0.1714 0.4117 0.2261; 0.0001 0.5008 0.9840; 0.1546 0.7599 0.0006; 0.1649 0.7543 0.4938; 0.3361 0.9949 0.0008; 0.4944 0.2572 0.9995; 0.3384 0.9975 0.4869; 0.3266 0.1629 0.7349; 0.4978 0.4175 0.7327; 0.3407 0.6673 0.2248; 0.3307 0.4979 0.4742; 0.3308 0.6633 0.7646; 0.6729 0.0038 0.9979; 0.8364 0.4114 0.2493; 0.8304 0.7564 0.9925; 0.6690 0.6657 0.2511", "Ge": "0.9941 0.6735 0.2626; 0.8317 0.4145 0.7526; 0.6520 0.4961 0.9976", "N": "0.9971 0.0013 0.1947; 0.1668 0.2275 0.1923; 0.9929 0.1668 0.4436; 0.1409 0.4103 0.4380; 0.9985 0.0074 0.6934; 0.1454 0.2544 0.6888; 0.9932 0.1674 0.9434; 0.1539 0.3943 0.9493; 0.9960 0.5229 0.1919; 0.1493 0.7604 0.2191; 0.9811 0.6570 0.4514; 0.1492 0.9301 0.4444; 0.9942 0.4983 0.7043; 0.1522 0.7569 0.7042; 0.9921 0.6703 0.9285; 0.1526 0.9328 0.9401; 0.3380 0.9973 0.2237; 0.5031 0.2431 0.2139; 0.3313 0.1832 0.4553; 0.5265 0.4086 0.4599; 0.3347 0.9807 0.6981; 0.5126 0.2383 0.6904; 0.3225 0.1659 0.9416; 0.5079 0.4222 0.9326; 0.3502 0.4900 0.2522; 0.5155 0.7675 0.1872; 0.3486 0.6822 0.4456; 0.5242 0.9097 0.4492; 0.3110 0.4931 0.6893; 0.5153 0.7487 0.6962; 0.3356 0.6881 0.9731; 0.5116 0.9070 0.9339; 0.6728 0.0010 0.2088; 0.8350 0.2359 0.1912; 0.6734 0.1623 0.4496; 0.8331 0.4125 0.4556; 0.6728 0.0010 0.6973; 0.8324 0.2533 0.6954; 0.6744 0.1747 0.9373; 0.8159 0.4094 0.9436; 0.6562 0.4883 0.1860; 0.8449 0.7617 0.2043; 0.6716 0.6636 0.4573; 0.8376 0.9164 0.4520; 0.6879 0.5081 0.6943; 0.8319 0.7558 0.6997; 0.6572 0.6560 0.9440; 0.8479 0.9269 0.9352"}}, "run_times": ["one phase's search with PET-MAD, and its r²SCAN+rVV10 relaxations in our DFT code, 6 runs (95 atoms): 339 to 719 s each on 8 vCPUs (AMD EPYC).", "one route's r²SCAN+rVV10 relaxations and elastic bands in our DFT code, with starts and steps from PET-MAD (95 atoms): 791 s on 8 vCPUs (AMD EPYC).", "r²SCAN+rVV10 single points in our DFT code, with a search for lower electronic states and Bader charges (95 atoms): 420 s on 16 vCPUs (AMD EPYC).", "the phases, bands and saddle relaxed again in r²SCAN, in our DFT code, with steps from PET-MAD (95 atoms): 520 s on 8 vCPUs (AMD EPYC).", "r²SCAN single points in our DFT code, with a search for lower electronic states (95 atoms): 142 s on 16 vCPUs (AMD EPYC).", "the phases, bands and saddle relaxed again in PBEsol, in our DFT code, with steps from PET-MAD (95 atoms): 423 s on 8 vCPUs (AMD EPYC).", "PBEsol single points in our DFT code, with a search for lower electronic states (95 atoms): 51 s on 16 vCPUs (AMD EPYC).", "the phases, bands and saddle relaxed again in LDA, in our DFT code, with steps from PET-MAD (95 atoms): 439 s on 8 vCPUs (AMD EPYC).", "LDA single points in our DFT code, with a search for lower electronic states (95 atoms): 43 s on 16 vCPUs (AMD EPYC).", "HSE06 single points in our DFT code, with a search for lower electronic states (95 atoms): 48 s on one H200."]}